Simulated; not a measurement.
{"series": "CCHCHCHCHO* → CCHCHCHCO* + H*, on the clean faces of conductors", "what_changes": "the face", "about": "These values are gathered from the members' own records, and the series may have further members that aren't given here. A pair of members is compared in the methods that have both. The methods disagree on it if two put it in opposite orders, each by more than any stated margin, and it's otherwise too close to tell if one is within that margin. Signs are counted likewise. A percentage is null where the mean size is within the margin. Agreement between methods doesn't show that they're right.", "quantities": [{"quantity": "the reaction's energy, in eV", "methods_and_checks": ["Plane-wave PAW DFT. rev-vdW-DF2 made the structures and vibrations, from starts that learned potentials proposed, and r²SCAN+rVV10, optB88-vdW and RPBE are single points on those structures. optB88-vdW is close kin to rev-vdW-DF2, so their agreement shows little, and RPBE has no dispersion, so it binds large fragments too weakly. A star marks what is adsorbed. Each fragment is alone in its cell on a clean face, where a film that grows is crowded and rough. Energies are electronic, with no zero-point energy unless they say so. Against 9 binding energies of H, O and small molecules on Ru, Rh and Ir, derived from measurements, the mean absolute error was 0.33 eV (29% of the mean size) in rev-vdW-DF2, 0.49 (43%) in r²SCAN+rVV10, 0.33 (29%) in optB88-vdW and 0.29 (25%) in RPBE. In rev-vdW-DF2, all of them were too strong. RPBE's error is mostly that of NH₃ and two alkanes, which it binds too weakly or not at all. In rev-vdW-DF2, 7 differences between them of over 0.2 eV (0.61 on average) were 25% off, and 100% had the right sign. So rev-vdW-DF2 missed our pass mark (0.2 eV and 25%, with differences under 50% off and 85% right in sign). Trends between faces are barely tested. No measured case had a halogen, a precursor or a large ligand, or was on Mo or a compound."], "members": [{"member": "Ni(111)", "rev-vdW-DF2": -0.3, "r²SCAN+rVV10": -0.2, "optB88-vdW": -0.2, "RPBE": -0.3}, {"member": "Rh(211)", "rev-vdW-DF2": -0.29, "r²SCAN+rVV10": -0.31, "optB88-vdW": -0.28, "RPBE": -0.27}], "agreement": {"margin": 0.05, "all methods but RPBE": {"on_each_member's_sign": {"agree": 2, "disagree": 0}, "on_each_pair's_order": {"agree": 0, "disagree": 0, "too_close_to_tell": 1}}, "all methods": {"on_each_member's_sign": {"agree": 2, "disagree": 0}, "on_each_pair's_order": {"agree": 0, "disagree": 0, "too_close_to_tell": 1}}, "r²SCAN+rVV10 against rev-vdW-DF2": {"on_each_member's_sign": {"agree": 2, "disagree": 0}, "on_each_pair's_order": {"agree": 0, "disagree": 0, "too_close_to_tell": 1}, "mean_difference": 0.04, "mean_absolute_difference_as_percent_of_the_mean_size": 20.3, "mean_absolute_difference_in_changes_between_members_as_percent_of_their_mean_size": null}, "optB88-vdW against rev-vdW-DF2": {"on_each_member's_sign": {"agree": 2, "disagree": 0}, "on_each_pair's_order": {"agree": 0, "disagree": 0, "too_close_to_tell": 1}, "mean_difference": 0.055, "mean_absolute_difference_as_percent_of_the_mean_size": 18.6, "mean_absolute_difference_in_changes_between_members_as_percent_of_their_mean_size": null}, "RPBE against rev-vdW-DF2": {"on_each_member's_sign": {"agree": 2, "disagree": 0}, "on_each_pair's_order": {"agree": 0, "disagree": 0, "too_close_to_tell": 1}, "mean_difference": 0.01, "mean_absolute_difference_as_percent_of_the_mean_size": 3.4, "mean_absolute_difference_in_changes_between_members_as_percent_of_their_mean_size": null}}}, {"quantity": "the barrier, as the rise from the reactants to the highest of them, the top and the products, in eV", "methods_and_checks": ["Plane-wave PAW DFT. rev-vdW-DF2 made the structures and vibrations, from starts that learned potentials proposed, and r²SCAN+rVV10, optB88-vdW and RPBE are single points on those structures. optB88-vdW is close kin to rev-vdW-DF2, so their agreement shows little, and RPBE has no dispersion, so it binds large fragments too weakly. A star marks what is adsorbed. Each fragment is alone in its cell on a clean face, where a film that grows is crowded and rough. Energies are electronic, with no zero-point energy unless they say so. Against 15 barriers of small molecules on Ru, Rh, Ir and NiAl, derived from measurements (three are those of functionals that match molecular beams, one of them RPBE), the mean absolute error was 0.41 eV (46% of the mean size) in rev-vdW-DF2, 0.50 (55%) in r²SCAN+rVV10, 0.35 (39%) in optB88-vdW and 0.16 (18%) in RPBE. On average rev-vdW-DF2 put the 7 from the gas 0.56 eV (77%) too low, the 5 splittings on the surface 0.29 eV (31%) too low and the 3 recombinations 0.28 eV (22%) too high. In rev-vdW-DF2, 29 differences between them of over 0.2 eV (0.87 on average) were 58% off, and 86% had the right sign. So rev-vdW-DF2 missed our pass mark (0.2 eV and 25%, with differences under 50% off and 85% right in sign). RPBE met it. Trends between faces are barely tested. No measured case had a halogen, a precursor or a large ligand, or was on Mo or a silicide."], "members": [{"member": "Ni(111)", "rev-vdW-DF2": 0.63, "r²SCAN+rVV10": 0.67, "optB88-vdW": 0.71, "RPBE": 0.63}, {"member": "Rh(211)", "rev-vdW-DF2": 0.57, "r²SCAN+rVV10": 0.58, "optB88-vdW": 0.64, "RPBE": 0.53}], "agreement": {"margin": 0.05, "all methods but RPBE": {"on_each_member's_sign": {"agree": 2, "disagree": 0}, "on_each_pair's_order": {"agree": 1, "disagree": 0}}, "all methods": {"on_each_member's_sign": {"agree": 2, "disagree": 0}, "on_each_pair's_order": {"agree": 1, "disagree": 0}}, "r²SCAN+rVV10 against rev-vdW-DF2": {"on_each_member's_sign": {"agree": 2, "disagree": 0}, "on_each_pair's_order": {"agree": 1, "disagree": 0}, "mean_difference": 0.025, "mean_absolute_difference_as_percent_of_the_mean_size": 4.2, "mean_absolute_difference_in_changes_between_members_as_percent_of_their_mean_size": 50.0}, "optB88-vdW against rev-vdW-DF2": {"on_each_member's_sign": {"agree": 2, "disagree": 0}, "on_each_pair's_order": {"agree": 1, "disagree": 0}, "mean_difference": 0.075, "mean_absolute_difference_as_percent_of_the_mean_size": 12.5, "mean_absolute_difference_in_changes_between_members_as_percent_of_their_mean_size": 16.7}, "RPBE against rev-vdW-DF2": {"on_each_member's_sign": {"agree": 2, "disagree": 0}, "on_each_pair's_order": {"agree": 1, "disagree": 0}, "mean_difference": -0.02, "mean_absolute_difference_as_percent_of_the_mean_size": 3.3, "mean_absolute_difference_in_changes_between_members_as_percent_of_their_mean_size": 66.7}}}]}